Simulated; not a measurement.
{"formula": "Nb2WPd", "space_group": "Cmmm", "property": "relaxed structure and formation energy", "method": {"name": "r²SCAN", "program": "dft", "known_error": "On alloys and other crystals with few anions or none in our tests, it missed measured formation enthalpies by 0.05 eV per atom and volumes by 1.5% on average. Its competing phases and elements may have used any of our builds. Put on one zero, their energies agreed within 0.13 meV per atom in nine of ten, but about one magnetic run in fifty ended in another state."}, "notes": ["A learned potential took the relaxation's first steps, and DFT finished it. No distortion of lower symmetry was looked for, except any that an order of spins or orbitals brings, so the crystal may be unstable against one.", "The values with spin–orbit coupling rest on a further run, with no atom moved. All the others leave it out.", "The hull is built from a list of measured and predicted phases of these elements, in the same method. Most of those were relaxed by a learned potential and then loosely by DFT, which in a few left the potential's cell as it was.", "In our tests the cohesive energies of 22 transition metals missed by 0.4 eV per atom on average, and a compound carries its elements' errors in proportion.", "The states at the Fermi level are averaged over about 0.1 eV.", "The formation energy is relative to bcc Nb, bcc W and fcc Pd (ferromagnetic in r²SCAN, unlike the real metal; the moments lower that metal by about 10 meV per Pd atom).", "Our list of phases has no other structure of this formula, so none was compared."], "values": {"formation_energy_eV_per_atom": -0.173, "energy_above_hull_meV_per_atom": 26, "cohesive_energy_eV_per_atom": 6.41, "band_gap_eV": 0.0, "states_at_fermi_level_per_eV_per_atom": 0.54, "unenhanced_sommerfeld_coefficient_mJ_per_K2_per_mol_of_atoms": 1.28, "density_g_per_cm3": 11.99, "volume_Å3_per_atom": 16.48, "magnetic_order": "none", "formation_energy_with_spin_orbit_eV_per_atom": -0.168, "band_gap_with_spin_orbit_eV": 0.0, "states_at_fermi_level_with_spin_orbit_per_eV_per_atom": 0.55, "dimensions_of_bonding": 3, "is_polar": false, "nearest_neighbours_Å": {"Nb–Nb": 2.76, "Pd–Pd": 2.76, "W–W": 2.76}, "neighbours": {"Nb": "6 Nb (4 at 2.76 and 2 at 3.30 Å), 4 Pd (2 at 2.77 and 2 at 3.14 Å) and 4 W (2 at 2.83 and 2 at 3.19 Å)", "W": "6 W (4 at 2.76 and 2 at 3.30 Å) and 8 Nb (4 at 2.83 and 4 at 3.19 Å)", "Pd": "4 Pd at 2.76 Å and 8 Nb (4 at 2.77 and 4 at 3.14 Å)"}, "lowest_mixture_of_other_formulas": [{"formula": "Nb2Pd", "space_group": "Fmmm", "share_of_atoms": 0.583, "formation_energy_eV_per_atom": -0.244, "structure_is_from": "the Materials Project"}, {"formula": "NbW3", "space_group": "Fm-3m", "share_of_atoms": 0.333, "formation_energy_eV_per_atom": -0.062, "structure_is_by_analogy": true}, {"formula": "NbPd2", "space_group": "Immm", "share_of_atoms": 0.083, "formation_energy_eV_per_atom": -0.436, "structure_is_from": "the Materials Project"}], "energy_above_that_mixture_meV_per_atom": 26}, "structure": {"cell": {"a": 3.298, "b": 4.424, "c": 9.035}, "sites": [["Nb", "4k", 0, 0, 0.254], ["W", "2b", 0.5, 0, 0], ["Pd", "2c", 0.5, 0, 0.5]], "relaxed_in": "r²SCAN", "before_relaxation": {"source": "a calculated one, made by putting other elements into a structure from the Materials Project or the Crystallography Open Database and relaxing it with the learned potential PET-OMat", "space_group": "Cmmm", "cell": {"a": 3.338, "b": 4.461, "c": 9.051}, "sites": [["Nb", "4k", 0, 0, 0.2526], ["W", "2b", 0.5, 0, 0], ["Pd", "2c", 0.5, 0, 0.5]]}}, "notes_on_the_results": {"notes": ["No lower state came from starting with parallel spins."]}, "run_times": {"relaxation_and_ground_state": ["r²SCAN single point, 4 runs (4 atoms): from 4 s (484 k-points, light settings) to 11 s (484 k-points, spin-polarised, light settings) on 4 vCPUs (AMD EPYC), summing to 31 s.", "r²SCAN relaxation (4 atoms, 576 k-points, 6 steps): 14 s on 4 vCPUs (AMD EPYC).", "r²SCAN relaxation (4 atoms, 3,200 k-points, 5 steps): 15 s on 16 vCPUs (AMD EPYC).", "r²SCAN single point with band energies (4 atoms, 784 k-points, bands at 553 k-points): 16 s on 4 vCPUs (AMD EPYC).", "r²SCAN single point with density of states (4 atoms, 3,087 k-points): 12 s on 16 vCPUs (AMD EPYC).", "r²SCAN+SOC single point with density of states (4 atoms, 3,087 k-points): 32 s on 16 vCPUs (AMD EPYC).", "Together these used 20 vCPU-minutes."]}}